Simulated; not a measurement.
{"formula": "Ti4Ta5Nb4", "space_group": "C2/m", "property": "Bader charges", "method": {"name": "r²SCAN, with Bader's analysis of the density", "program": "our DFT code", "known_error": "In our tests on over 100 crystals, our DFT code's and VASP's mean charges of an element differed by 0.01 e in the median, and by about 0.3 e at most, in perchlorates, where our DFT code's match a calculation with all the electrons."}, "notes": ["Sites are numbered by element in the order of the structure's list, and are given only where an element's atoms differ by 0.05 e or more.", "A Bader charge is not an oxidation state: in a salt it's usually smaller, and in an alloy it also counts how the atoms share the space.", "Our own script averages the atoms' charges, and gives any maximum of the density on a bond between two like atoms of a non-metal or metalloid to those atoms.", "Electrons between the atoms, as in an electride, count as an atom's unless the density has a maximum there.", "The values leave out spin–orbit coupling.", "The remaining notes are on the crystal's structure and ground state.", "r²SCAN can give a metal moments that are too large, or that the real one lacks, and can choose the wrong order."], "caution": "The crystal's structure or ground state is in some doubt; see the notes after the results.", "values": {"mean_charges_e": {"Ti": 0.81, "Ta": -0.42, "Nb": -0.28}, "charges_of_unlike_sites_e": {"Ta1": -0.15, "Ta2": -0.43, "Ta3": -0.54, "Nb1": -0.38, "Nb2": -0.18}, "mean_basin_volumes_Å3": {"Ti": 12.9, "Ta": 20.4, "Nb": 19.4}}, "structure": {"cell": {"a": 13.551, "b": 4.665, "c": 8.499, "beta": 120.6}, "sites": [["Ti", "4i", 0.0815, 0, 0.6999], ["Ti", "4i", 0.3802, 0, 0.4585], ["Ta", "2a", 0, 0, 0], ["Ta", "4i", 0.3076, 0, 0.7615], ["Ta", "4i", 0.4612, 0, 0.1507], ["Nb", "4i", 0.1499, 0, 0.3885], ["Nb", "4i", 0.2327, 0, 0.079]], "relaxed_in": "r²SCAN", "starting_structure": "a calculated one from the Alexandria database"}, "ground_state": {"method": "r²SCAN", "program": "our DFT code", "energy_above_hull_meV_per_atom": 50, "magnetic_order": "antiferromagnetic", "kind_of_order_is_decided_in_this_method": false}, "notes_on_the_results": {"notes": ["The remaining notes are on the crystal's structure and ground state.", "The magnetic order is undecided, since the lowest states are too close to rank with confidence."]}, "run_times": {"this_property": ["Our DFT code, r²SCAN single point with Bader charges (26 atoms, 288 k-points, spin-polarised): 3.5 min on 16 vCPUs (AMD EPYC)."]}}